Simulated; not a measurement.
{"formula": "K3SmAs2S8", "space_group": "C2/c", "property": "the gap in a hybrid made for molecules, with unscreened exchange at long range", "method": {"name": "a long-range corrected hybrid, starting from the crystal as relaxed in r²SCAN+rVV10", "program": "dft", "settings": {"hybrid": "LC-wPBE"}, "run_in": "LC-ωPBE", "as_run": ["The DFT code calculated the crystal as relaxed in r²SCAN+rVV10, with no atom moved, in LC-ωPBE, which has no exact exchange at short range and 100% at long range, on PBE."], "in_general": "CAM-B3LYP (Yanai et al., 2004) and LC-ωPBE (Vydrov and Scuseria, 2006) lack a crystal's screening. Spin–orbit coupling and zero-point motion are left out. Allowing for those, in our tests CAM-B3LYP's gaps were 1 to 3 eV too wide in semiconductors and main-group oxides, and LC-ωPBE's 4 to 5, reaching 5 and 7 with partly filled d shells. CAM-B3LYP was within about 1 eV in alkali halides and alkaline-earth fluorides. The DFT code gives the levels and the moments. Our own scripts find the band edges, taking levels between the k-mesh's points from a like hybrid of shorter range.", "caveats": ["The 4f electrons of Sm are held in the core, so these bands lack their levels, some of which may really lie inside a gap.", "Our PAW files hold the 4f electrons of Sm in the core, as those of a trivalent ion, so its 4f moments and levels are left out unless a method treats that shell by name."]}, "notes": ["The DFT code calculated the crystal as relaxed in r²SCAN+rVV10, with no atom moved, in LC-ωPBE, which has no exact exchange at short range and 100% at long range, on PBE.", "The 4f electrons of Sm are held in the core, so these bands lack their levels, some of which may really lie inside a gap."], "values": {"band_gap_by_LC-ωPBE_in_eV": 7.88}, "structure": {"cell": {"a": 10.365, "b": 18.595, "c": 8.753, "beta": 116.46}, "sites": [["K", "4a", 0, 0, 0], ["K", "4e", 0, 0.2362, 0.25], ["K", "4e", 0, 0.4957, 0.25], ["Sm", "4e", 0, 0.7435, 0.25], ["As", "8f", 0.219, 0.3785, 0.1047], ["S", "8f", 0.0118, 0.3576, 0.5161], ["S", "8f", 0.1833, 0.1755, 0.6488], ["S", "8f", 0.2005, 0.1714, 0.0618], ["S", "8f", 0.2456, 0.0085, 0.872]], "relaxed_in": "r²SCAN+rVV10", "starting_structure": "a measured one from the Crystallography Open Database"}, "notes_on_the_results": {"notes": ["Band gap (LC-ωPBE): 7.88 eV, indirect, from the zone-boundary point k = (0, 1, 0) to Γ. The least direct gap is 8.02 eV, at the zone-boundary point k = (0, 1, 0). r²SCAN+rVV10's own gap is 2.00 eV, and its least direct gap is 2.13 eV. Here k is in the reciprocal axes of the conventional cell."]}, "run_times": {"this_calculation": ["LC-ωPBE single point (28 atoms, 12 k-points): 69 s on 32 vCPUs (AMD EPYC).", "The DFT code, double-range-separated hybrid single point with band energies (28 atoms, 12 k-points, bands at 3 k-points): 1.8 min on 32 vCPUs (AMD EPYC).", "Together these used 94 vCPU-minutes."]}}